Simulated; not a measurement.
{"title": "The residual resistivity of RuSi (CsCl type) with vacancies on sites of Ru, 11.8 for each 100 of all its sites, which is 24% of its Ru sites", "composition, at.%": {"Si": 56.7, "Ru": 43.3}, "the perfect crystal": "RuSi (CsCl type), Pm-3m (221)", "series": ["The residual resistivity of RuSi (CsCl type) with vacancies on sites of Ru", "The residual resistivity of RuSi (CsCl type) with defects, about 12 for each 100 of all the crystal's sites", "The residual resistivity of silicides with vacancies on sites of the other element, about 12 for each 100 of all the crystal's sites"], "method": "The Kubo–Greenwood formula, summed by our own script on the levels and velocities of plane-wave PAW DFT in VASP 6.6.1, in r²SCAN, PBEsol and LDA, all on structures that PBEsol relaxed at 400 eV on 2×2×2 k-points. Each method has one self-consistent run on each cell, on 8 other inequivalent k-points, at 400 eV, with a Gaussian smearing of 0.1 eV and the PBE PAW datasets Si and Ru. The runs have no spin, and no moments were tried. A periodic cell conducts perfectly by itself, so each one's conductivity, as a mean over directions, was summed with an added scattering rate η of 0.1 to 0.5 eV (a Lorentzian's half width), and fitted to 1/(ρ + aη) + cη. The result is the cells' mean ρ, and the extrapolation is our own. The atoms are at rest, so it leaves out phonons, as well as grain boundaries, surfaces, spin–orbit coupling and localisation beyond the cell.", "structures found by": "Three supercells of different shapes each had 106 Si and 106 Ru sites. In each, 25 random Ru atoms were taken out. Each cell was shaken and relaxed on the learned potential PET-MAD, and PBEsol then relaxed its atoms and its cell. The disorder is frozen in, and wasn't annealed. We didn't calculate whether the crystal would hold so much, or would hold it in this form, so a real film may instead have other defects, clusters or a second phase.", "our tests": "We compared about 680 of our results with about 3 defects for each 100 sites, in PBEsol, with the dilute limit by another method and program, which they needn't match exactly. In hosts with ample carriers, about 530 defects with no spin gave a median of 0.99 times that limit, with four fifths between 0.78 and 1.22 times, and all between 0.3 and 2.5. Another 70 weak scatterers, whose limit is under 5 µΩ·cm, gave 0.8 to 2.3 times, and 34 that were run with spin 0.2 to 1.9. In semimetals and other hosts with few carriers, 46 gave 0.1 to 3.3 times. That leaves out the cases that we call unresolved and ten whose guests lay in another place, and no larger amount was compared. The functionals share these errors, so their spread is no bound on them.", "lab check": "This method narrowly passed its lab check on crystals. r²SCAN (or PBEsol, for three with moments) was off by a factor of 1.32 on average, where our limit for passing is 1.35, against the measured residual resistivities of 21 crystals with 2 to 26% of vacancies or solutes. It gave 0.6 to 1.3 times the measured value, but 3.5 times for one nitride whose perfect crystal is unstable. It put in the right order all ten pairs that differ only in amount, and whose measured values differ by over 20%. None had interstitials or exchanged atoms, and none was of NiAl, TiN, Ru, Mo, Rh or Ir.", "doubts": ["Some of these results are doubtful; see the notes after them."], "results": {"r²SCAN": {"the residual resistivity, in µΩ·cm": 109, "the same from each cell alone, µΩ·cm": [98.3, 127, 101], "the same from η of 0.2 to 0.6 eV, µΩ·cm": 115, "the same for the perfect crystal, which should give zero, µΩ·cm": 2.0, "states at the Fermi level, per eV and atom": 0.25, "the perfect crystal's states there": 0.12}, "PBEsol": {"the residual resistivity, in µΩ·cm": 106, "the same from each cell alone, µΩ·cm": [84.4, 155, 80.2], "the same from η of 0.2 to 0.6 eV, µΩ·cm": 112, "the same for the perfect crystal, which should give zero, µΩ·cm": 1.7, "states at the Fermi level, per eV and atom": 0.28, "the perfect crystal's states there": 0.14}, "LDA": {"the residual resistivity, in µΩ·cm": 104, "the same from each cell alone, µΩ·cm": [79.6, 153, 79.6], "the same from η of 0.2 to 0.6 eV, µΩ·cm": 110, "the same for the perfect crystal, which should give zero, µΩ·cm": 1.7, "states at the Fermi level, per eV and atom": 0.28, "the perfect crystal's states there": 0.14}}, "the methods' range, as % of their mean": 5, "the resistivity over the number of defects for each 100 of all the sites, µΩ·cm": {"r²SCAN": 9.2, "PBEsol": 9.0, "LDA": 8.8}, "each element's rough share of the states at the Fermi level within the atoms' spheres, in r²SCAN, %": {"Si": 19, "Ru": 80}, "the relaxed cells, in PBEsol": {"density, g/cm³": 7.37, "the perfect crystal's density, g/cm³": 8.67, "swelling over the perfect crystal with as many sites, % by volume (unsure by 0.5 points or more)": -4.1, "the largest principal strain of any cell against the perfect crystal, at equal volumes, % (unsure by up to 2 points)": 0.4, "rms move of the atoms from their sites, Å": 0.12, "shortest and typical distance from an atom of the first element to the nearest of the second, Å": {"Ru–Ru": [2.78, 2.85], "Ru–Si": [2.3, 2.43], "Si–Si": [2.43, 2.72]}}, "the first cell": {"vectors, Å": [[-0.003, -11.49, 5.745], [2.861, -5.754, -11.51], [14.337, 2.882, 2.884]], "atoms, Å": [["Si", 4.19, -9.99, -7.14], ["Si", 4.25, -15.76, -4.25], ["Si", 4.18, -12.97, -4.31], ["Si", 4.28, -13.06, -1.45], ["Si", 4.26, -10.05, -4.5], ["Si", 4.3, -10.08, -1.46], ["Si", 4.37, -10.16, 1.49], ["Si", 4.42, -10.05, 4.36], ["Si", 4.13, -7.33, -7.35], ["Si", 4.26, -7.2, -4.33], ["Si", 4.17, -7.11, -1.58], ["Si", 4.33, -7.12, 1.47], ["Si", 4.41, -7.2, 4.34], ["Si", 4.18, -4.19, -7.29], ["Si", 4.33, -4.23, -4.33], ["Si", 4.47, -4.13, -1.35], ["Si", 4.44, -4.35, 1.45], ["Si", 7.09, -10.05, -7.2], ["Si", 4.36, -13.0, 1.51], ["Si", 4.4, -1.48, -1.52], ["Si", 4.38, -1.54, 1.39], ["Si", 7.18, -15.79, -4.33], ["Si", 7.3, -12.94, -4.33], ["Si", 7.28, -12.8, -1.59], ["Si", 7.1, -10.03, -4.32], ["Si", 7.21, -10.14, -1.54], ["Si", 7.08, -10.11, 1.49], ["Si", 7.07, -10.03, 4.35], ["Si", 7.12, -7.18, -7.14], ["Si", 7.13, -7.17, -4.36], ["Si", 7.15, -7.21, -1.48], ["Si", 7.11, -7.11, 1.5], ["Si", 7.09, -7.12, 4.41], ["Si", 9.95, -12.88, -4.38], ["Si", 7.09, -4.29, -7.05], ["Si", 7.19, -4.25, -4.48], ["Si", 7.14, -4.24, -1.36], ["Si", 7.04, -4.35, 1.46], ["Si", 7.19, -4.42, 4.32], ["Si", 7.04, -12.78, 1.56], ["Si", 7.05, -1.39, -1.47], ["Si", 7.15, -1.48, 1.48], ["Si", 10.08, -7.17, -7.17], ["Si", 9.99, -15.72, -4.35], ["Si", 9.96, -12.92, -1.45], ["Si", 10.07, -10.15, -4.33], ["Si", 9.95, -10.12, -1.5], ["Si", 10.02, -10.04, 1.45], ["Si", 10.07, -10.09, 4.38], ["Si", 10.06, -7.17, -4.31], ["Si", 10.03, -7.17, -1.47], ["Si", 10.01, -7.2, 1.43], ["Si", 9.96, -7.11, 4.37], ["Si", 12.88, -12.77, -4.38], ["Si", 10.05, -4.28, -7.15], ["Si", 10.0, -4.23, -4.37], ["Si", 10.05, -4.26, -1.41], ["Si", 10.08, -4.25, 1.44], ["Si", 10.06, -4.4, 4.46], ["Si", 9.97, -1.51, -4.39], ["Si", 10.07, -1.42, -1.39], ["Si", 10.23, -1.48, 1.4], ["Si", 12.91, -7.21, -7.23], ["Si", 10.07, 1.4, 1.43], ["Si", 13.03, -12.9, -1.44], ["Si", 13.04, -10.23, -4.45], ["Si", 12.93, -10.11, -1.5], ["Si", 12.88, -10.02, 1.44], ["Si", 12.82, -10.1, 4.37], ["Si", 13.0, -7.2, -4.28], ["Si", 12.98, -7.12, -1.52], ["Si", 12.91, -7.19, 1.42], ["Si", 12.88, -7.13, 4.34], ["Si", 12.88, -7.14, 7.21], ["Si", 12.95, -4.24, -7.17], ["Si", 13.13, -4.29, -4.2], ["Si", 12.86, -4.22, -1.38], ["Si", 12.84, -4.24, 1.44], ["Si", 12.81, -4.29, 4.34], ["Si", 15.84, -9.95, -4.19], ["Si", 12.97, -1.46, -4.3], ["Si", 12.97, -1.52, -1.49], ["Si", 12.69, -1.53, 1.38], ["Si", 13.04, -1.29, 4.44], ["Si", 12.84, 1.4, 1.4], ["Si", 15.73, -4.28, -7.08], ["Si", 15.7, -12.84, -1.42], ["Si", 15.85, -10.14, -1.48], ["Si", 15.87, -10.13, 1.37], ["Si", 1.48, -13.02, 1.53], ["Si", 15.81, -7.13, -4.28], ["Si", 15.79, -7.22, -1.61], ["Si", 1.41, -10.08, -1.43], ["Si", 1.44, -10.07, 1.44], ["Si", 1.47, -10.1, 4.33], ["Si", 15.61, -4.24, -4.3], ["Si", 15.6, -4.32, -1.59], ["Si", 1.52, -7.16, -1.5], ["Si", 1.43, -7.19, 1.41], ["Si", 4.22, -12.85, -7.15], ["Si", 15.81, -1.4, -4.43], ["Si", 1.42, -4.37, -4.35], ["Si", 1.45, -4.3, -1.43], ["Si", 1.36, -4.23, 1.51], ["Si", 1.48, -1.49, -1.47], ["Si", 4.2, -7.26, -10.03], ["Ru", 14.26, -2.89, 5.72], ["Ru", 14.32, 2.85, 2.88], ["Ru", 2.89, -14.42, -5.8], ["Ru", 2.86, -11.52, -2.9], ["Ru", 2.89, -11.59, 0.03], ["Ru", 2.91, -11.52, 2.93], ["Ru", 2.83, -8.42, -5.72], ["Ru", 2.85, -8.67, -2.89], ["Ru", 2.87, -8.66, 0.0], ["Ru", 2.85, -8.62, 2.9], ["Ru", 2.8, -5.74, -8.65], ["Ru", 2.85, -5.75, -0.03], ["Ru", 2.87, -5.73, 2.85], ["Ru", 2.86, -3.04, -5.65], ["Ru", 2.91, -2.9, -0.07], ["Ru", 2.88, -0.04, 0.1], ["Ru", 5.81, -14.38, -5.74], ["Ru", 5.77, -14.37, -2.85], ["Ru", 5.68, -11.51, -5.8], ["Ru", 5.74, -11.51, -2.94], ["Ru", 5.73, -11.57, -0.05], ["Ru", 5.74, -8.63, -8.65], ["Ru", 5.7, -8.63, -2.95], ["Ru", 5.72, -8.65, -0.05], ["Ru", 5.72, -8.6, 2.84], ["Ru", 5.66, -5.75, -8.39], ["Ru", 5.61, -5.75, -3.08], ["Ru", 5.7, -5.78, -0.11], ["Ru", 5.84, -2.96, -2.96], ["Ru", 5.77, -2.9, 2.92], ["Ru", 5.75, -0.03, 0.07], ["Ru", 8.6, -14.41, -2.82], ["Ru", 8.53, -11.38, -5.75], ["Ru", 8.57, -11.53, 0.02], ["Ru", 8.56, -11.47, 2.91], ["Ru", 8.56, -8.57, -5.75], ["Ru", 8.59, -8.63, -2.9], ["Ru", 8.58, -8.62, 0.0], ["Ru", 8.56, -8.59, 2.91], ["Ru", 8.58, -8.57, 5.78], ["Ru", 8.55, -5.76, -8.57], ["Ru", 8.61, -5.72, -5.73], ["Ru", 8.55, -5.71, -2.88], ["Ru", 8.58, -5.72, 0.0], ["Ru", 8.61, -5.72, 2.89], ["Ru", 8.63, -2.85, -2.9], ["Ru", 8.57, -2.85, 0.0], ["Ru", 8.72, -2.87, 2.86], ["Ru", 8.66, -0.02, 0.03], ["Ru", 11.46, -14.32, -2.86], ["Ru", 11.45, -11.49, -2.85], ["Ru", 11.44, -11.5, 0.01], ["Ru", 11.47, -11.49, 2.91], ["Ru", 11.53, -8.67, -5.77], ["Ru", 11.47, -8.63, -2.92], ["Ru", 11.46, -8.59, -0.03], ["Ru", 11.46, -8.6, 2.89], ["Ru", 11.46, -8.54, 5.73], ["Ru", 11.46, -5.74, -8.63], ["Ru", 11.5, -5.74, -5.72], ["Ru", 11.52, -5.7, -2.87], ["Ru", 11.46, -5.66, 0.03], ["Ru", 11.46, -5.7, 2.92], ["Ru", 11.62, -2.88, -5.69], ["Ru", 11.5, -2.85, -2.81], ["Ru", 11.47, 0.05, 2.92], ["Ru", 14.32, -14.28, -2.93], ["Ru", 14.31, -11.44, 0.03], ["Ru", 14.36, -11.57, 2.87], ["Ru", 14.31, -8.71, -2.89], ["Ru", 14.34, -8.58, -0.04], ["Ru", 14.35, -8.66, 2.88], ["Ru", 14.33, -8.64, 5.75], ["Ru", 14.32, -5.84, -5.78], ["Ru", 14.33, -5.69, -0.06], ["Ru", 14.31, -5.73, 2.87], ["Ru", 14.26, -5.74, 5.77], ["Ru", 14.51, -2.86, -0.05], ["Ru", 14.23, -2.86, 2.82], ["Ru", 14.21, -0.05, -0.02], ["Ru", 14.32, -0.02, 2.84]]}, "notes_on_the_results": {"doubts": ["In PBEsol and LDA the cells differ so much that the value is over 15% unsure."]}, "run_times": ["relaxations with the learned potential PET-MAD, and not DFT, 4 runs (187 to 212 atoms): 34 to 65 s each on 4 vCPUs (AMD EPYC, Intel Xeon).", "PBEsol relaxation, in VASP, 5 runs (187 to 212 atoms): 320 to 3,287 s each on 32 vCPUs (AMD EPYC).", "r²SCAN single point with optical matrix elements, in VASP, 6 runs (187 to 212 atoms): 1,117 to 1,816 s each on 32 vCPUs (AMD EPYC).", "PBEsol single point with optical matrix elements, in VASP, 6 runs (187 to 212 atoms): 726 to 1,434 s each on 32 vCPUs (AMD EPYC).", "LDA single point with optical matrix elements, in VASP, 6 runs (187 to 212 atoms): 744 to 1,498 s each on 32 vCPUs (AMD EPYC)."]}